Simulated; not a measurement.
{"formula": "Ca2LaAu2", "space_group": "Pmmn", "property": "plasma frequency and Fermi velocity", "method": {"name": "r²SCAN", "program": "The DFT code and BoltzTraP2 26.3.1", "known_error": "In our tests on 28 metals, its plasma frequencies missed the measured ones by 13% in the median and were mostly too high, most of all in the magnets Fe and FeSn, at 1.7 and 2.6 times the measured."}, "notes": ["BoltzTraP2 interpolated the bands from 2197 irreducible k-points. The sums over the Fermi surface are at 300 K, without spin–orbit coupling. The plasma frequency is Drude's, unscreened. All electrons are taken to have one mean free path λ, which isn't calculated. Correlations that make electrons heavier are left out."], "values": {"plasma_frequency_eV": 2.86, "rms_fermi_velocity_1e5_m_per_s": 3.46, "resistivity_times_mean_free_path_1e-16_ohm_m2": 22.6, "lowest_plasma_frequency_eV": 2.07, "highest_plasma_frequency_eV": 3.2, "resistivity_times_mean_free_path_along_best_axis_1e-16_ohm_m2": 18.2, "resistivity_times_mean_free_path_along_worst_axis_1e-16_ohm_m2": 41.7}, "structure": {"origin_choice": 2, "cell": {"a": 5.092, "b": 5.206, "c": 11.003}, "sites": [["Ca", "2a", 0.25, 0.25, 0.0048], ["Ca", "2a", 0.25, 0.25, 0.3304], ["La", "2a", 0.25, 0.25, 0.6649], ["Au", "2b", 0.25, 0.75, 0.1634], ["Au", "2b", 0.25, 0.75, 0.5097]], "relaxed_in": "r²SCAN", "starting_structure": "a calculated one from the Alexandria database"}, "ground_state": {"method": "r²SCAN", "program": "dft", "energy_above_hull_meV_per_atom": 64, "magnetic_order": "none"}, "notes_on_the_results": {"notes": ["The plasma frequency is 3.20 eV along a, 3.17 along b and 2.07 along c, with a root mean square of 2.86. On their own k-mesh, these sums have 0.76 states per eV and atom at the Fermi level.", "The resistivity times λ is 18.2 × 10⁻¹⁶ Ω m² along a, 18.6 along b and 41.7 along c, with a harmonic mean of 22.6."]}, "run_times": {"this_property": ["r²SCAN single point with band energies, 10 runs (10 atoms, 168 k-points): from 15 s (bands at 56 k-points) to 87 s (bands at 850 k-points) on 16 vCPUs, summing to 6.1 min.", "BoltzTraP2, band interpolation and Boltzmann transport, 5 runs (10 atoms, 7 bands): from 3 s (56 irreducible k-points) to 27 s (2,197 irreducible k-points) on 4 vCPUs (AMD EPYC), summing to 41 s.", "Together these used 1.7 vCPU-hours."]}}